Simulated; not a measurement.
{"formula": "CoIr3", "space_group": "Pmmm", "property": "orbital make-up of the electronic states", "method": {"name": "r²SCAN, with Löwdin's projections of the states", "program": "our DFT code", "known_error": "In our tests on 61 crystals, our DFT code and VASP agreed within 0.05 eV on a centre and 1 point on a share nine times in ten, but another choice of orbitals often changes a share by 10 to 60% of itself, and typically moves a centre by 0.1 eV, or by 0.3 for an early metal's d and 0.7 for a metal's p."}, "notes": ["Our DFT code projects the states on free atoms' orbitals, made orthogonal by Löwdin's method, and our own script averages over energy, so counts and shares are approximate.", "A shell's centre is the mean energy of the middle 80% of its filled states, over all its element's atoms, and its marks are the means around their 10% and 90% points. Its count includes its share of the bonds, so a formally empty shell has one too.", "Energies are from the Fermi level, and states are counted down to −12 eV. A shell may have gaps between its marks, so its centre is a mean and needn't be a level. Weight in a distant band can pull a mark far out, and the centre too.", "Densities of states are of both spins, and are converged to about 5%, except beside narrow peaks and in dips. Those at the Fermi level are averaged over about 0.1 eV, so beside a steep edge they take in its tail.", "The rest of the states lies in shells that aren't named, such as most elements' outer s, or in no orbital, as between the atoms. Most metals' empty p shells aren't projected on, so their neighbours' counts and shares take in part of that weight.", "These states are calculated without spin–orbit coupling, which would split Ir 5d.", "The remaining notes are on the crystal's structure and ground state.", "r²SCAN puts the magnetic metals Cr, Fe and Co too low in energy beside many of their compounds, so one that has been made can seem unstable, most of all where that element is among its competing phases.", "r²SCAN can give a metal moments that are too large, or that the real one lacks, and can choose the wrong order."], "caution": "The crystal's structure or ground state is in some doubt; see the notes after the results.", "structure": {"cell": {"a": 2.691, "b": 3.757, "c": 5.337}, "sites": [["Co", "1a", 0, 0, 0], ["Ir", "1c", 0, 0, 0.5], ["Ir", "2t", 0.5, 0.5, 0.2442]], "relaxed_in": "r²SCAN", "starting_structure": "a calculated one from the Alexandria database"}, "values": {"filled_shells": {"Co 3d": {"electrons_per_atom": 7.7, "centre_eV": -2.57, "lower_mark_eV": -5.0, "upper_mark_eV": -0.6}, "Ir 5d": {"electrons_per_atom": 7.9, "centre_eV": -3.87, "lower_mark_eV": -6.8, "upper_mark_eV": -0.9}}, "states_at_the_fermi_level_per_eV_per_atom": 0.82, "mean_states_per_eV_per_atom_in_ranges_from_the_fermi_level": {"−1.5 to 0 eV": 1.1, "−0.3 to 0 eV": 0.93, "0 to 0.3 eV": 0.79, "0 to 1.5 eV": 1.05}, "shares_at_the_fermi_level_percent": {"Ir 5d": 66, "Co 3d": 27, "the rest": 7}, "states_at_the_fermi_level_per_eV_per_atom_of_its_element": {"Co 3d": 0.89, "Ir 5d": 0.72}}, "ground_state": {"method": "r²SCAN", "program": "our DFT code", "energy_above_hull_meV_per_atom": 26, "magnetic_order": "antiferromagnetic", "kind_of_order_is_decided_in_this_method": false}, "notes_on_the_results": {"notes": ["Within 1.5 eV of the Fermi level the density of states, per eV and atom and averaged over about 0.1 eV, is highest (1.54) at +1.05 eV. Within 1.5 eV of the Fermi level it is lowest (0.55) at the upper end of that range.", "The remaining notes are on the crystal's structure and ground state.", "Another structure of this formula, one built by analogy with a form of NiIr₃, in space group I4/mmm, lies 23 meV per atom below the crystal.", "The magnetic order is undecided, since the lowest states are too close to rank with confidence.", "In its magnetic order, a distortion shifts atoms by up to 0.04 Å, which is averaged out in the structure that is given."]}, "run_times": {"this_property": ["Our DFT code, r²SCAN single point with density of states (16 atoms, 250 k-points, 1,458-point k-mesh for the density of states, spin-polarised): 68 s on 16 vCPUs (AMD EPYC)."]}}